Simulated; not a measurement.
{"formula": "Ti3MnIr4", "space_group": "P4/mmm", "property": "Bader charges", "method": {"name": "r²SCAN, with Bader's analysis of the density", "program": "our DFT code", "known_error": "In our tests on over 100 crystals, our DFT code's and VASP's mean charges of an element differed by 0.01 e in the median, and by about 0.3 e at most, in perchlorates, where our DFT code's match a calculation with all the electrons."}, "notes": ["A Bader charge is not an oxidation state: in a salt it's usually smaller, and in an alloy it also counts how the atoms share the space.", "Our own script averages the atoms' charges, and gives any maximum of the density on a bond between two like atoms of a non-metal or metalloid to those atoms.", "Electrons between the atoms, as in an electride, count as an atom's unless the density has a maximum there.", "The values leave out spin–orbit coupling.", "The remaining notes are on the crystal's structure and ground state.", "r²SCAN can give a metal moments that are too large, or that the real one lacks, and can choose the wrong order."], "caution": "The crystal's structure or ground state is in some doubt; see the notes after the results.", "structure": {"cell": {"a": 4.44, "c": 5.987}, "sites": [["Ti", "1a", 0, 0, 0], ["Ti", "1b", 0, 0, 0.5], ["Ti", "1c", 0.5, 0.5, 0], ["Mn", "1d", 0.5, 0.5, 0.5], ["Ir", "4i", 0, 0.5, 0.2469]], "relaxed_in": "r²SCAN", "starting_structure": "a calculated one from the Alexandria database"}, "values": {"mean_charges_e": {"Ti": 1.59, "Mn": 0.88, "Ir": -1.41}, "mean_basin_volumes_Å3": {"Ti": 8.7, "Mn": 10.1, "Ir": 20.5}}, "ground_state": {"method": "r²SCAN", "program": "our DFT code", "energy_above_hull_meV_per_atom": 49, "magnetic_order": "ferromagnetic"}, "notes_on_the_results": {"notes": ["The remaining notes are on the crystal's structure and ground state.", "The crystal's relaxation moved far from the starting structure.", "The crystal's relaxation began in space group Pmma with 16 atoms in the primitive cell, and ended within 0.03 Å of the higher symmetry of space group P4/mmm."]}, "run_times": {"this_property": ["Our DFT code, r²SCAN single point with Bader charges (16 atoms, 384 k-points, spin-polarised): 56 s on 16 vCPUs (AMD EPYC)."]}}